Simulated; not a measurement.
{"series": "The ions of B(OMe)ₙ, in the gas", "what_changes": "the number of OMe ligands, n", "about": "These values are gathered from the members' own records, and the series may have further members that aren't given here. A pair of members is compared in the methods that have both. The methods disagree on it if two put it in opposite orders, each by more than any stated margin, and it's otherwise too close to tell if one is within that margin. Signs are counted likewise. A percentage is null where the mean size is within the margin. Agreement between methods doesn't show that they're right.", "quantities": [{"quantity": "the vertical ionisation energy, in eV", "methods_and_checks": ["Single points in PySCF, in a triple-zeta basis with diffuse functions (quadruple zeta for CCSD(T)), on ωB97X-D3(BJ) structures, with a shared spin–orbit shift and, unless the value is vertical, zero-point energy. A member may never have been made. The check that follows covers only the members that are marked as within it. On 58 measured vertical ionisation energies of main-group molecules (all closed-shell, and mostly halides, hydrides and organics), ωB97M-V is off by a mean of 0.14 eV (1.3%), which passes the limit of 3% that was set beforehand, as do its trends."], "members": [{"member": "B(OMe)", "ωB97M-V": 9.39, "PBE0-D3(BJ)": 9.13, "r²SCAN-D4": 8.99, "B2GP-PLYP-D3(BJ)": 9.15, "CCSD(T)": 9.36}, {"member": "B(OMe)2", "ωB97M-V": 7.75, "PBE0-D3(BJ)": 7.97, "r²SCAN-D4": 7.97, "B2GP-PLYP-D3(BJ)": 7.82, "CCSD(T)": 7.83}, {"member": "B(OMe)3", "ωB97M-V": 10.5, "PBE0-D3(BJ)": 10.13, "r²SCAN-D4": 9.78, "B2GP-PLYP-D3(BJ)": 10.54, "CCSD(T)": 10.74}], "agreement": {"margin": 0.05, "all methods": {"on_each_member's_sign": {"agree": 3, "disagree": 0}, "on_each_pair's_order": {"agree": 3, "disagree": 0}}, "PBE0-D3(BJ) against ωB97M-V": {"on_each_member's_sign": {"agree": 3, "disagree": 0}, "on_each_pair's_order": {"agree": 3, "disagree": 0}, "mean_difference": -0.137, "mean_absolute_difference_as_percent_of_the_mean_size": 3.1, "mean_absolute_difference_in_changes_between_members_as_percent_of_their_mean_size": 21.5}, "r²SCAN-D4 against ωB97M-V": {"on_each_member's_sign": {"agree": 3, "disagree": 0}, "on_each_pair's_order": {"agree": 3, "disagree": 0}, "mean_difference": -0.3, "mean_absolute_difference_as_percent_of_the_mean_size": 4.8, "mean_absolute_difference_in_changes_between_members_as_percent_of_their_mean_size": 34.2}, "B2GP-PLYP-D3(BJ) against ωB97M-V": {"on_each_member's_sign": {"agree": 3, "disagree": 0}, "on_each_pair's_order": {"agree": 3, "disagree": 0}, "mean_difference": -0.0433, "mean_absolute_difference_as_percent_of_the_mean_size": 1.3, "mean_absolute_difference_in_changes_between_members_as_percent_of_their_mean_size": 11.3}, "CCSD(T) against ωB97M-V": {"on_each_member's_sign": {"agree": 3, "disagree": 0}, "on_each_pair's_order": {"agree": 3, "disagree": 0}, "mean_difference": 0.0967, "mean_absolute_difference_as_percent_of_the_mean_size": 1.3, "mean_absolute_difference_in_changes_between_members_as_percent_of_their_mean_size": 9.8}}}, {"quantity": "the adiabatic ionisation energy, in eV", "methods_and_checks": ["Single points in PySCF, in a triple-zeta basis with diffuse functions (quadruple zeta for CCSD(T)), on ωB97X-D3(BJ) structures, with a shared spin–orbit shift and, unless the value is vertical, zero-point energy. A member may never have been made. Each ion has the lowest form that any start reached. Other isomers weren't searched for, and may lie lower. The check that follows covers only the members that are marked as within it. On 34 measured adiabatic ionisation energies of main-group molecules (mostly small hydrides, halides and alkyls, and none of Ga, In, Sn or Zn), ωB97M-V is off by a mean of 0.16 eV (1.6%), which passes the limit of 3% that was set beforehand, as do its trends."], "members": [{"member": "B(OMe)", "ωB97M-V": 9.06, "PBE0-D3(BJ)": 8.82, "r²SCAN-D4": 8.68, "B2GP-PLYP-D3(BJ)": 8.82, "CCSD(T)": 9.05}, {"member": "B(OMe)2", "ωB97M-V": 5.88, "PBE0-D3(BJ)": 6.11, "r²SCAN-D4": 6.19, "B2GP-PLYP-D3(BJ)": 5.93, "CCSD(T)": 6.03}, {"member": "B(OMe)3", "ωB97M-V": 10.01, "PBE0-D3(BJ)": 9.8, "r²SCAN-D4": 9.6, "B2GP-PLYP-D3(BJ)": 10.1, "CCSD(T)": 10.22}], "agreement": {"margin": 0.05, "all methods": {"on_each_member's_sign": {"agree": 3, "disagree": 0}, "on_each_pair's_order": {"agree": 3, "disagree": 0}}, "PBE0-D3(BJ) against ωB97M-V": {"on_each_member's_sign": {"agree": 3, "disagree": 0}, "on_each_pair's_order": {"agree": 3, "disagree": 0}, "mean_difference": -0.0733, "mean_absolute_difference_as_percent_of_the_mean_size": 2.7, "mean_absolute_difference_in_changes_between_members_as_percent_of_their_mean_size": 11.4}, "r²SCAN-D4 against ωB97M-V": {"on_each_member's_sign": {"agree": 3, "disagree": 0}, "on_each_pair's_order": {"agree": 3, "disagree": 0}, "mean_difference": -0.16, "mean_absolute_difference_as_percent_of_the_mean_size": 4.4, "mean_absolute_difference_in_changes_between_members_as_percent_of_their_mean_size": 17.4}, "B2GP-PLYP-D3(BJ) against ωB97M-V": {"on_each_member's_sign": {"agree": 3, "disagree": 0}, "on_each_pair's_order": {"agree": 3, "disagree": 0}, "mean_difference": -0.0333, "mean_absolute_difference_as_percent_of_the_mean_size": 1.5, "mean_absolute_difference_in_changes_between_members_as_percent_of_their_mean_size": 8.0}, "CCSD(T) against ωB97M-V": {"on_each_member's_sign": {"agree": 3, "disagree": 0}, "on_each_pair's_order": {"agree": 3, "disagree": 0}, "mean_difference": 0.117, "mean_absolute_difference_as_percent_of_the_mean_size": 1.5, "mean_absolute_difference_in_changes_between_members_as_percent_of_their_mean_size": 5.3}}}, {"quantity": "the peak of the total cross section for ionisation by electrons, in Å²", "methods_and_checks": ["The binary-encounter-Bethe (BEB) model, on PySCF's Hartree–Fock orbitals with its threshold moved to DFT's ionisation energy, or on G₀W₀'s levels from ωB97X-D3(BJ). Both have core potentials beyond Ne. On 13 measured peak cross sections of main-group molecules (etchants, CO2 and halides of Si, Ga, Ge and Sn), BEB on Hartree–Fock's levels is off by a mean of 1.54 Å² (20.6%), and it misses the limits that were set beforehand (20% in values, 50% in their differences, and 85% of those with the right sign). On those 13, BEB on G₀W₀'s levels is off by 22.7%, and misses the limits too. On 7 more (alcohols, oxides of nitrogen and C2H2), which are too few to judge, the two are off by 12.5% and 20.6%, or 16.1% and 19.5% with a rough value for SiMe4."], "members": [{"member": "B(OMe)", "BEB on Hartree–Fock's levels": 5.93, "BEB on G₀W₀'s levels": 6.36}, {"member": "B(OMe)2", "BEB on Hartree–Fock's levels": 10.0, "BEB on G₀W₀'s levels": 11.2}, {"member": "B(OMe)3", "BEB on Hartree–Fock's levels": 14.2, "BEB on G₀W₀'s levels": 15.8}], "agreement": {"BEB on G₀W₀'s levels against BEB on Hartree–Fock's levels": {"on_each_member's_sign": {"agree": 3, "disagree": 0}, "on_each_pair's_order": {"agree": 3, "disagree": 0}, "mean_difference": 1.08, "mean_absolute_difference_as_percent_of_the_mean_size": 10.7, "mean_absolute_difference_in_changes_between_members_as_percent_of_their_mean_size": 14.1}}}, {"quantity": "the mean static electronic polarisability, in Å³", "methods_and_checks": ["ωB97M-V without its VV10 term, in PySCF, with all electrons in x2c-TZVPPall and diffuse functions. The polarisability is the electronic part alone, from the dipole in small static fields. The check that follows covers only the members that are marked as within it. On 16 measured polarisabilities (of hydrides, halides, three metallocenes and OsO4), ωB97M-V is off by a mean of 0.31 Å³ (3.6%), which passes the limit of 6% that was set beforehand, as do its trends."], "members": [{"member": "B(OMe)", "ωB97M-V": 5.65}, {"member": "B(OMe)2", "ωB97M-V": 8.12}, {"member": "B(OMe)3", "ωB97M-V": 9.68}]}]}